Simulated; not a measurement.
{"formula": "Bi2Ir2O7", "space_group": "Fd-3m", "property": "surface energy and work function", "of": {"face": "(1 0 0)", "termination": "half a plane of Bi2Ir2, with O at 0.84 Å beneath it as cut"}, "method": {"name": "r²SCAN on a slab", "program": "dft", "known_error": "In our r²SCAN tests, work functions were 0.2 eV too low on average and up to 0.7 (37 faces of 16 crystals), and five elements' mean surface energies within 21% of measurement; compounds' are untested."}, "notes": ["The surface stress is rough: in our test on one face of a metal, it went from 0.8 to 1.9 N/m with the mesh and the thickness.", "The cut leaves half of one plane on each side, and a face that ends in a whole plane can have very different values.", "The cut breaks 15.0 Bi–O (2.24 to 2.53 Å) and 11.2 Ir–O (2.01 Å) bonds per nm², for the two new faces together.", "The slab is bare and stoichiometric. A learned potential (PET-OMat) chose its cut and starting positions, from which r²SCAN relaxed it. A reconstruction may have been missed, and no other thickness was tried.", "The values leave out spin–orbit coupling."], "values": {"surface_energy_J_per_m2": 1.31, "work_function_eV": 4.75, "tensile_surface_stress_averaged_over_directions_N_per_m": -0.9, "outer_atoms_move_out_from_slab_middle_A": {"Bi": -0.27, "Ir": -0.75}}, "structure": {"origin_choice": 2, "cell": {"a": 10.334}, "sites": [["Bi", "16c", 0, 0, 0], ["Ir", "16d", 0.5, 0.5, 0.5], ["O", "8a", 0.125, 0.125, 0.125], ["O", "48f", 0.4191, 0.125, 0.125]], "relaxed_in": "r²SCAN", "starting_structure": "a calculated one from the Materials Project", "slab": {"atoms": 44, "thickness_A": 10.3, "surface_cell": {"a": 7.31, "b": 7.31, "gamma": 90.0}}}, "ground_state": {"method": "r²SCAN", "program": "dft", "energy_above_hull_meV_per_atom": 0, "magnetic_order": "none"}, "run_times": {"this_property": ["The learned potential PET-OMat, first guess at the structure, which DFT may not use (22 atoms): 7 s on 4 vCPUs (Intel Xeon).", "The learned potential PET-OMat, screening and relaxations of candidate slabs, 5 runs: from 51 s (at most 112 atoms, 1 face) to 5.3 min (at most 112 atoms, 7 faces) on 16 vCPUs, summing to 14 min.", "r²SCAN relaxation in a fixed cell, 4 runs (cell with vacuum): from 4.0 min (44 atoms, 25 k-points, 5 steps) to 26 min (66 atoms, 20 k-points, 9 steps) on 16 vCPUs (Intel Xeon), summing to 62 min.", "r²SCAN single point, 7 runs: from 32 s (22 atoms, 704 k-points) to 7.0 min (66 atoms, 48 k-points, cell with vacuum) on 16 vCPUs, summing to 16 min.", "Together these used 25 vCPU-hours.", "These runs were for 4 cuts of its faces together."]}}